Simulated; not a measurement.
{"formula": "ZnGeAsP", "space_group": "Cc", "property": "point defect", "of": {"defect": "Zn vacancy"}, "method": {"name": "HSE06 supercell at one k-point, with the atoms held where r²SCAN left them after a search in PBEsol, and corrected for its size", "program": "VASP 6.6.1, with our DFT code for the band gap and the permittivities, and pydefect 0.10.1 for the correction"}, "notes": ["Charges from +2 to −2 were calculated, in a supercell of 48 atoms whose images lie 10.3 Å apart. There, at one mean-value k-point, away from Γ, VASP relaxed 26 defect structures with PBEsol, and then, with r²SCAN, the best at each charge that the defect held. A relaxation stops, often at its first step in the second functional, once it is predicted to gain under 4 meV more in the first or 8 meV in the second, and that gain is counted. One that runs out of steps may have up to 50 meV left. The size correction (after Kumagai and Oba) uses a static permittivity of 13.3 to 13.7 by axis.", "The remaining notes are on the crystal's structure and ground state.", "The gap in r²SCAN is typically 20 to 30% too narrow, by our tests."], "caution": "Some of these results are doubtful; see the notes after them.", "values": {"host_band_gap_eV": 1.61, "stable_charges": [2, 0, -2], "transition_levels": [{"charges": "+2/0", "above_valence_band_eV": null, "below_conduction_band_eV": null}, {"charges": "0/-2", "above_valence_band_eV": 0.31, "below_conduction_band_eV": 1.3}]}, "structure": {"cell": {"a": 7.87, "b": 7.863, "c": 6.72, "beta": 125.5}, "sites": [["Zn", "4a", 0, 0.1345, 0], ["Ge", "4a", 0.0136, 0.3798, 0.5001], ["As", "4a", 0.1341, 0.1245, 0.7501], ["P", "4a", 0.1317, 0.3781, 0.2505]], "relaxed_in": "r²SCAN", "starting_structure": "a calculated one from the Open Quantum Materials Database"}, "ground_state": {"method": "r²SCAN", "program": "our DFT code", "energy_above_hull_meV_per_atom": 3, "magnetic_order": "none"}, "notes_on_the_results": {"notes": ["VASP then ran HSE06 on four of the defect's structures and on the perfect cell, with the atoms held. Those are the states that were stable in r²SCAN or might become so, and the hybrid hasn't tested any other charge. The valence-band top is the perfect cell's highest level, moved by r²SCAN's step from its k-point to the true top, and the gap of 1.6 eV is HSE06's by our DFT code.", "As the Fermi level rises through the gap, the defect's charge goes from +2 to 0, then −2. (0/−2) lies 0.31 eV above the valence-band top and 1.30 eV below the conduction-band bottom. It takes more than one electron at once (negative U), and there the charge −1 lies 0.21 eV higher by a hydrogen-like estimate.", "At a charge of −2, its 2 nearest P (at first 2.36 Å away) move about 0.2 Å inwards, and its 2 nearest As (at first 2.45 Å away) move about 0.25 Å inwards. At a charge of 0, one As atom nearby moves 2.2 Å, into the empty site, and then has 2 P at 2.41 to 2.50 Å and 1 As at 2.53 Å. At a charge of +2, one P atom nearby moves 2.4 Å, into the empty site, and then has 1 P at 2.27 Å and 2 As at 2.38 to 2.41 Å.", "At a charge of 0 or above, the vacancy's holes can bond the anions around it in many ways. So further starting structures brought those anions together, or moved one towards the empty site. The most promising new structures, if any, were also relaxed in r²SCAN, and count where it finds them clearly lower. A still lower one isn't ruled out. That near the valence-band top, and at so high a charge, (+2/0) may not lie in the gap at all, given the error of the correction for the cell's size.", "At a charge of 0 it has in effect become As on Zn's site beside a vacancy of As. At a charge of +2 it has in effect become P on Zn's site beside a vacancy of P. No barrier to that change was calculated, so a plain vacancy may persist, with other levels. Only the nearest neighbours are listed, so longer bonds may be left out.", "Separate calculations, on this crystal or similar ones, suggest that, at a charge of +2, the vacancy may have a lower structure than this search found. So the values that this is estimated to change most aren't given, and others may be off by some tenths of an eV. The other values and notes are for the structures that were found, which may persist behind a barrier that wasn't calculated."], "on_the_method": {"known_error": "This sort of defect wasn't checked systematically, but donors' levels deeper than 0.1 eV were 0.3 eV from measured ones on average, and anion vacancies' 0.5 eV."}}, "run_times": {"this_property": ["Our DFT code, r²SCAN single point (8 atoms, 60 k-points): 8 s on 4 vCPUs (AMD EPYC).", "Our DFT code, HSE06 single point with band energies (8 atoms, 100 k-points, bands at 3 k-points): 98 s on 16 vCPUs (AMD EPYC).", "Our DFT code, r²SCAN single point with band energies (8 atoms, 128 k-points, bands at 4 k-points): 13 s on 4 vCPUs (AMD EPYC).", "Our DFT code, r²SCAN DFPT Γ-point phonons, permittivity and Born charges with their ground state (8 atoms, 128 k-points, 432-point k-mesh for the density and further k-points of its own for the field's response): 1.7 min on 16 vCPUs (AMD EPYC).", "pydefect, finite-size charge corrections, 19 runs: 2 to 3 s each on 4 vCPUs (AMD EPYC), summing to 48 s.", "Its runs, timed or not, include those on the perfect crystal, and the semilocal search for the defect's structures."]}}